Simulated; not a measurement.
{"material": "amorphous SiO₂/largely crystalline HfO₂ with an oxide layer of 75% Na and 25% Dy", "family": "dipole layers between amorphous silica and largely crystalline hafnia", "design": {"dopant": "Na", "codopant": "Dy", "share": 25}, "added_cations_1e14_per_cm2": {"Dy": 1.81, "Na": 5.44}, "method": "Learned potentials made this structure. NEP89 quenched the two films, and PET-MAD relaxed them, and then, with every mass set to 25 u, melted the middle of the stack at 5000 K, held it at 3200 K for 4.5 ps, cooled it to 1400 K in 9 ps and then to 100 K, and relaxed it. r²SCAN in our DFT code at 500 eV (PAW, Γ point, dipole correction) then relaxed it for up to 12 steps, towards 0.12 eV/Å. Atoms tagged 0 stayed where the potentials put them, and those tagged 2 moved as one body. The undoped stacks' and crystalline oxides' values were calculated beforehand in our DFT code, with the same PAW files. A threshold shift is the vacuum step of a blank, which is the same stack with a layer of HfO₂, less this stack's. The learned potential is poor for open 4f shells, so it melted Y in place of Dy, and only the DFT relaxation tells the two apart. There Dy is trivalent, with its 4f electrons held in the core, so their levels are left out of the gap.", "check_against_measurements": "This method missed its check: for six elements, differences between mean shifts were 0.32 V off, where 0.25 was allowed and predicting no change gives 0.44. That supports a large change's direction, and not its size. The other quantities are unchecked. Measured with Dy alone, in other stacks: about −0.25 V from a 1 nm cap, of which an unknown share reached the interface (Van Elshocht et al., Journal of Vacuum Science and Technology B 27, 209, 2009). No measured shift was compared for Na.", "limits": "There is no silicon channel, gate metal or fixed charge, and the layer was put at the interface by hand. The potentials have no explicit long-range electrostatics. PET-MAD's energies favour large dipoles more than r²SCAN's do, so it probably exaggerates differences between layers. The slab's free faces can set its gap. The melt's height is fixed by an assumed volume for each oxide, which the added thickness mostly repeats.", "note": "This is one small glass. Its step scatters from glass to glass by 0.6 to 1.2 V, depending on the layer, so only the mean of many is a prediction. A state's shares are as our DFT code divides it among the atoms, and another division would give other shares.", "caution": "Some of these results are doubtful; see the notes after them.", "zero_of_the_shifts": "The blank only adds HfO₂ to HfO₂, which should shift nothing, yet its vacuum step lies 0.26 ± 0.05 V from that of the stack with no layer, for an unknown cause. So the zero of these shifts is unsure by about that much, and those from the blank were mostly more negative than the measured ones.", "threshold_shift_of_all_cells_V": {"mean": -1.34, "standard_error": 0.082, "cells": 127, "mean_from_the_stack_with_no_layer": -1.087}, "r2SCAN": {"vacuum_step_hafnia_less_silica_eV": 0.723, "slab_gap_eV": 3.358, "highest_filled_state_shares": {"O": 0.95, "Si": 0.0, "Hf": 0.05, "Dy": 0.0, "Na": 0.0}, "lowest_empty_state_shares": {"O": 0.67, "Si": 0.25, "Hf": 0.01, "Dy": 0.01, "Na": 0.07}, "threshold_shift_V": -2.367, "largest_force_left_eV_per_angstrom": 0.114, "dopants": {"Dy": {"effective_coordination_number": 4.72, "oxygen_bond_angstrom": 2.218, "share_of_its_oxygens_on_Si": 0.6, "share_of_its_oxygens_on_Hf": 0.6}, "Na": {"effective_coordination_number": 4.29, "oxygen_bond_angstrom": 2.387, "share_of_its_oxygens_on_Si": 0.44, "share_of_its_oxygens_on_Hf": 0.64}}, "Si_O_Si_bridges": 42, "oxygens_on_one_Si": 12, "O_O_bonds": 0}, "structure_from_the_learned_potentials": {"cell_angstrom": [10.5, 10.5, 28.0], "elements": "O Si Si O O Si Si O O Si O O Si O O O O O Si O O O O O O O O O Si O O Si O O O Si Si O O O Si O O O Si O O Si O O Si Si Si O Si O O O O Si O O Si Si Si O Si Si O O O O O O Hf O Hf Hf O O O O Hf Hf O Hf O O O O O O Hf Hf O O Hf Hf O O Hf O O Hf Hf O O O O Hf Hf O O Hf O O Hf O O O O O Hf O O Hf O Hf O Hf O O O O Hf O O O Hf O O O O Hf Dy Dy O Na Na O Na Na O Na O O O Na", "tags": "01110100000101101000111101010101000000001111011110100011100101011101100111221122212122111222121122112212222111121121112212121211122222121122112111111111111111", "positions_angstrom": [[0.079, 10.281, 7.503], [9.877, 2.624, 10.18], [5.858, 3.82, 11.298], [0.766, 3.423, 9.635], [1.404, 2.57, 7.3], [7.084, 2.852, 8.93], [5.028, 10.358, 6.868], [2.867, 2.865, 5.189], [10.083, 4.404, 7.523], [9.795, 4.608, 5.912], [2.537, 8.238, 8.272], [8.597, 3.192, 9.388], [1.362, 2.436, 5.678], [0.269, 7.441, 12.313], [4.376, 0.624, 10.654], [9.0, 10.304, 5.344], [6.326, 7.268, 9.654], [5.268, 10.115, 8.447], [1.043, 3.939, 8.099], [8.203, 4.44, 5.56], [8.561, 9.197, 9.012], [2.176, 7.409, 15.816], [9.527, 5.21, 11.62], [1.13, 8.941, 10.255], [4.459, 1.349, 6.564], [0.32, 10.063, 12.569], [0.972, 0.906, 5.288], [4.232, 7.472, 11.386], [0.024, 10.211, 5.866], [2.895, 6.014, 13.309], [4.045, 9.175, 6.335], [3.972, 1.466, 12.047], [6.815, 3.069, 7.344], [0.403, 8.743, 5.345], [2.076, 5.134, 7.705], [9.358, 0.05, 8.556], [3.682, 5.298, 7.926], [0.218, 3.483, 5.151], [10.279, 6.094, 5.462], [7.656, 1.917, 5.225], [5.11, 6.493, 10.458], [2.518, 8.661, 12.745], [7.098, 3.215, 12.061], [4.581, 0.729, 13.304], [0.621, 7.326, 6.085], [4.028, 5.641, 9.491], [2.37, 1.693, 11.973], [5.736, 0.182, 9.894], [6.624, 9.57, 10.683], [2.228, 7.192, 5.874], [1.082, 8.806, 11.979], [4.264, 2.882, 6.036], [7.805, 0.562, 6.09], [8.265, 0.832, 7.635], [2.293, 1.789, 16.034], [6.706, 1.421, 9.588], [6.052, 3.832, 9.674], [6.435, 10.212, 6.085], [4.238, 3.925, 7.293], [3.614, 7.414, 12.944], [4.31, 6.599, 7.173], [0.574, 6.525, 9.926], [3.308, 7.849, 6.883], [9.947, 6.645, 11.163], [1.11, 7.789, 9.016], [10.005, 1.028, 9.685], [7.058, 3.302, 5.773], [7.524, 8.37, 10.034], [5.622, 5.405, 11.542], [5.545, 3.432, 5.156], [0.199, 7.421, 7.669], [8.612, 7.537, 10.864], [0.957, 1.323, 15.248], [7.446, 7.82, 15.636], [4.277, 3.822, 21.323], [0.395, 3.825, 22.798], [5.767, 9.099, 18.673], [4.794, 9.927, 15.022], [5.692, 5.577, 20.84], [3.163, 5.572, 21.035], [2.837, 0.321, 22.846], [10.0, 0.314, 19.171], [6.94, 2.071, 22.424], [0.632, 5.672, 18.725], [8.414, 5.572, 21.035], [6.941, 9.071, 22.424], [5.259, 2.572, 16.925], [1.688, 7.359, 18.974], [4.749, 8.867, 16.87], [8.086, 7.32, 22.847], [5.646, 3.825, 22.795], [5.69, 2.075, 20.838], [6.239, 6.422, 15.17], [1.692, 9.07, 22.425], [7.551, 5.35, 16.609], [4.786, 7.839, 14.043], [1.691, 5.571, 22.426], [4.278, 7.322, 21.324], [1.964, 9.497, 17.682], [2.777, 3.325, 15.549], [1.691, 2.071, 22.423], [0.396, 0.325, 22.797], [9.424, 2.406, 17.174], [9.528, 3.822, 21.323], [9.528, 7.324, 21.324], [0.395, 7.326, 22.8], [0.441, 2.076, 20.84], [4.513, 3.02, 11.76], [6.876, 0.34, 18.456], [8.582, 7.233, 17.183], [3.063, 7.841, 17.53], [3.164, 9.071, 21.035], [7.267, 5.478, 13.815], [9.011, 4.014, 16.102], [8.087, 0.321, 22.846], [2.201, 5.14, 17.558], [0.225, 2.092, 18.618], [4.504, 3.712, 19.134], [2.836, 7.319, 22.848], [3.163, 2.074, 21.034], [9.69, 7.203, 19.125], [8.413, 9.073, 21.035], [8.554, 4.17, 13.07], [2.837, 3.821, 22.849], [4.424, 7.539, 19.14], [9.527, 0.323, 21.322], [4.373, 0.292, 19.2], [5.549, 1.762, 18.716], [1.965, 2.109, 17.632], [4.276, 0.323, 21.322], [5.645, 0.326, 22.796], [0.442, 5.576, 20.841], [8.413, 2.073, 21.034], [5.645, 7.325, 22.799], [0.374, 8.986, 18.694], [0.442, 9.075, 20.839], [4.782, 5.63, 16.428], [10.245, 4.467, 14.467], [6.942, 5.571, 22.425], [5.692, 9.075, 20.84], [7.161, 7.742, 18.427], [10.118, 3.908, 19.22], [8.087, 3.821, 22.848], [3.918, 4.041, 17.224], [1.66, 5.461, 15.214], [0.598, 1.534, 13.177], [3.4, 0.656, 15.788], [2.593, 4.494, 11.541], [1.018, 9.404, 15.522], [10.148, 5.71, 16.902], [6.054, 5.784, 18.709], [8.265, 0.276, 16.62], [8.19, 2.956, 14.654], [2.05, 0.6, 9.782], [9.83, 2.642, 11.779], [9.765, 8.848, 17.011], [6.425, 0.147, 15.354], [6.063, 2.224, 14.696]]}, "structure_after_r2SCAN": {"cell_angstrom": [10.5, 10.5, 28.0], "elements": "O Si Si O O Si Si O O Si O O Si O O O O O Si O O O O O O O O O Si O O Si O O O Si Si O O O Si O O O Si O O Si O O Si Si Si O Si O O O O Si O O Si Si Si O Si Si O O O O O O Hf O Hf Hf O O O O Hf Hf O Hf O O O O O O Hf Hf O O Hf Hf O O Hf O O Hf Hf O O O O Hf Hf O O Hf O O Hf O O O O O Hf O O Hf O Hf O Hf O O O O Hf O O O Hf O O O O Hf Dy Dy O Na Na O Na Na O Na O O O Na", "tags": "01110100000101101000111101010101000000001111011110100011100101011101100111221122212122111222121122112212222111121121112212121211122222121122112111111111111111", "positions_angstrom": [[0.079, 10.281, 7.503], [9.879, 2.625, 10.142], [5.855, 3.938, 11.252], [0.776, 3.419, 9.624], [1.404, 2.57, 7.3], [7.091, 2.884, 8.929], [5.028, 10.358, 6.868], [2.867, 2.865, 5.189], [10.083, 4.404, 7.523], [9.795, 4.608, 5.912], [2.537, 8.238, 8.272], [8.617, 3.201, 9.336], [1.362, 2.436, 5.678], [0.282, 7.551, 12.293], [4.317, 0.732, 10.511], [9.0, 10.304, 5.344], [6.37, 7.301, 9.564], [5.268, 10.115, 8.447], [1.043, 3.939, 8.099], [8.203, 4.44, 5.56], [8.56, 9.206, 8.991], [2.488, 7.485, 15.522], [9.627, 5.242, 11.513], [1.1, 9.014, 10.208], [4.459, 1.349, 6.564], [0.418, 10.201, 12.537], [0.972, 0.906, 5.288], [4.255, 7.623, 11.2], [0.024, 10.211, 5.866], [3.021, 6.114, 13.083], [4.045, 9.175, 6.335], [3.978, 1.6, 11.904], [6.815, 3.069, 7.344], [0.403, 8.743, 5.345], [2.076, 5.134, 7.705], [9.358, 0.05, 8.556], [3.682, 5.298, 7.926], [0.218, 3.483, 5.151], [10.279, 6.094, 5.462], [7.656, 1.917, 5.225], [5.13, 6.568, 10.375], [2.576, 8.758, 12.643], [7.047, 3.278, 12.048], [4.749, 0.849, 13.045], [0.621, 7.326, 6.085], [4.044, 5.65, 9.47], [2.373, 1.803, 11.915], [5.718, 0.22, 9.878], [6.611, 9.604, 10.663], [2.228, 7.192, 5.874], [1.108, 8.908, 11.944], [4.264, 2.882, 6.036], [7.805, 0.562, 6.09], [8.265, 0.832, 7.635], [2.728, 1.904, 15.792], [6.691, 1.463, 9.584], [6.112, 3.933, 9.635], [6.435, 10.212, 6.085], [4.238, 3.925, 7.293], [3.712, 7.538, 12.787], [4.31, 6.599, 7.173], [0.621, 6.582, 9.93], [3.308, 7.849, 6.883], [9.98, 6.718, 11.155], [1.11, 7.833, 9.009], [10.016, 1.036, 9.661], [7.058, 3.302, 5.773], [7.527, 8.403, 10.026], [5.652, 5.526, 11.494], [5.545, 3.432, 5.156], [0.199, 7.421, 7.669], [8.62, 7.585, 10.868], [1.37, 1.329, 15.128], [7.761, 7.985, 15.28], [4.681, 4.033, 20.966], [0.799, 4.036, 22.44], [6.138, 9.318, 18.336], [5.176, 10.056, 14.703], [6.096, 5.788, 20.483], [3.567, 5.783, 20.678], [3.241, 0.532, 22.488], [10.436, 0.516, 18.8], [7.345, 2.282, 22.066], [0.942, 5.87, 18.39], [8.818, 5.784, 20.678], [7.346, 9.282, 22.066], [5.644, 2.82, 16.594], [2.064, 7.515, 18.593], [5.151, 9.006, 16.516], [8.49, 7.532, 22.49], [6.05, 4.036, 22.438], [6.094, 2.286, 20.481], [6.51, 6.589, 14.959], [2.096, 9.281, 22.068], [7.824, 5.558, 16.373], [4.97, 7.965, 13.772], [2.095, 5.782, 22.069], [4.682, 7.533, 20.967], [2.37, 9.658, 17.312], [3.107, 3.436, 15.211], [2.095, 2.282, 22.066], [0.8, 0.536, 22.44], [9.866, 2.561, 16.859], [9.933, 4.033, 20.966], [9.932, 7.535, 20.966], [0.799, 7.538, 22.442], [0.845, 2.287, 20.483], [4.469, 3.159, 11.596], [7.254, 0.551, 18.058], [8.934, 7.464, 16.824], [3.454, 7.986, 17.178], [3.568, 9.282, 20.678], [7.458, 5.602, 13.584], [9.289, 4.17, 15.908], [8.491, 0.532, 22.489], [2.438, 5.18, 17.236], [0.675, 2.286, 18.307], [4.869, 3.919, 18.806], [3.24, 7.53, 22.491], [3.567, 2.285, 20.677], [10.057, 7.412, 18.753], [8.817, 9.284, 20.678], [8.642, 4.178, 12.936], [3.241, 4.032, 22.492], [4.805, 7.751, 18.793], [9.931, 0.534, 20.965], [4.773, 0.512, 18.833], [5.952, 1.978, 18.374], [2.465, 2.302, 17.386], [4.681, 0.534, 20.965], [6.049, 0.537, 22.439], [0.846, 5.788, 20.484], [8.818, 2.284, 20.676], [6.049, 7.536, 22.442], [0.77, 9.18, 18.322], [0.846, 9.286, 20.482], [5.018, 5.868, 16.214], [10.48, 4.403, 14.203], [7.346, 5.782, 22.068], [6.096, 9.286, 20.483], [7.542, 7.982, 18.08], [10.454, 4.099, 18.856], [8.491, 4.032, 22.491], [4.227, 4.197, 16.944], [1.881, 5.525, 14.995], [0.648, 1.692, 13.192], [3.892, 0.839, 15.559], [2.538, 4.58, 11.468], [1.398, 9.475, 15.167], [10.46, 5.896, 16.512], [6.41, 5.994, 18.356], [8.631, 0.512, 16.25], [8.349, 3.066, 14.565], [2.019, 0.638, 9.78], [9.786, 2.648, 11.725], [10.14, 9.043, 16.644], [6.83, 0.268, 14.883], [6.224, 2.365, 14.407]]}, "notes_on_the_results": {"known_limit": "Where our DFT code holds a lanthanide's 4f shell in the core, it uses pslibrary's PAW files with an added f projector. That projector was set by agreement with VASP, so a repeat in VASP isn't wholly independent. "}, "run_times": ["melt and quench of 2 cells with the learned potential PET-MAD, 64 runs (158 atoms): 2,603 to 5,170 s each on 4 vCPUs (AMD EPYC, Intel Xeon).", "r²SCAN relaxation in our DFT code, 127 runs (158 atoms): 119 to 779 s each on 16 vCPUs (AMD EPYC, Intel Xeon).", "HSE06 single point in our DFT code, 4 runs (158 atoms): 431 to 1,361 s each on 16 vCPUs (AMD EPYC, Intel Xeon)."]}